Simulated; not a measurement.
{"molecule": "MoCl4(NH2)", "what": "The cross section and rate for the ionisation of amidotetrachloromolybdenum by electrons, with its polarisability, in the gas", "formula": "H2Cl4MoN", "ligands": {"NH2": "amido"}, "about": "Each species is calculated as one molecule in vacuum, in its lowest form found. Molecules are chosen to fill series, and some have never been made.", "series": ["The ions of MCl4(NH2), in the gas", "The ions of MoCl4X, in the gas", "The ions of MoClₙ(NH2), in the gas"], "method": {"structure": "The lowest form found of the neutral, a doublet, from starts that the learned potential OrbMol-v2 proposed. It was relaxed in ωB97X-D3(BJ), in PySCF.", "cross_section": "The binary-encounter-Bethe (BEB) model of Kim and Rudd (Phys. Rev. A 50, 3954), a formula with no fitted constant, on the binding and kinetic energies of Hartree–Fock orbitals from PySCF 2.15.1. Those are in def2-TZVP. The level with the largest share (73%) of the orbital that ωB97X-D3(BJ)'s ion lacks is moved to ωB97M-V's vertical ionisation energy, as is any that lies above that, and the others keep Hartree–Fock's energies, which are often too deep. The rates depend strongly on those levels, so they're rougher than the peak. It's the total over all the ions that a collision gives, but leaves out excitation followed by autoionisation. Orbitals of like energies are listed together. Atoms beyond Ne have that basis uncontracted, and SBKJC core potentials, after Huo and Kim (Chem. Phys. Lett. 319, 576). Ionisation from those cores is left out.", "on_G₀W₀'s_levels": "The same sum, on ωB97X-D3(BJ)'s orbitals in that basis, with their binding energies from PySCF's G₀W₀ (density-fitted, by analytic continuation), and with no level moved. Each estimates a band of the photoelectron spectrum, without spin–orbit coupling, though beyond about 20 eV a real band often breaks up into satellites. Levels that DFT puts deeper than 40 eV only keep DFT's energies, and are marked so. A level's make-up is Löwdin's, in the free atoms' orbitals. Each spin has levels of its own, which only roughly stand for the ion's multiplets.", "dipole_and_polarisability": "ωB97M-V without its VV10 term, in PySCF, with all electrons in x2c-TZVPPall and diffuse functions. The polarisability is the electronic part alone, from the dipole in small static fields."}, "checks_against_measurements": ["On 1 measured peak cross section of a transition metal's compound, BEB on Hartree–Fock's levels is off by 0.30 Å² (2.0%), but that is too few to judge. BEB on G₀W₀'s levels is off by 9.7%.", "The rates, and the cross sections away from the peak, aren't checked.", "On 23 measured first photoelectron bands of transition metals' compounds (mostly closed shells), G₀W₀ is off by a mean of 0.25 eV (2.6%) and at most 0.7 eV, which passes the limit of 5% that was set beforehand. Their deeper levels aren't checked.", "On 16 measured polarisabilities (of hydrides, halides, three metallocenes and OsO4), ωB97M-V is off by a mean of 0.31 Å³ (3.6%), which passes the limit of 6% that was set beforehand, as do its trends. It had no case like this one, so this counts as unchecked."], "doubts": ["Some of these results are doubtful; see the notes after them."], "vertical_ionisation_energy_eV": {"ωB97M-V": 9.37, "PBE0-D3(BJ)": 9.09, "r²SCAN-D4": 8.74, "B2GP-PLYP-D3(BJ)": 8.73, "CCSD(T)": 9.0}, "Hartree–Fock_orbitals_[binding_eV,kinetic_eV,electrons]": [[11.7, 32.0, 1], [11.7, 37.6, 1, "moved to the ionisation energy"], [11.9, 25.7, 2], [12.3, 25.7, 4], [12.7, 25.4, 2], [12.9, 26.6, 1], [13.0, 29.5, 1], [13.7, 27.8, 1], [13.9, 23.2, 3], [14.2, 22.7, 1], [14.2, 27.9, 1], [15.1, 22.3, 2], [15.6, 24.8, 2], [15.7, 32.4, 2], [15.9, 44.3, 1], [16.0, 30.2, 2], [17.7, 46.1, 2], [20.4, 36.2, 2], [29.2, 16.0, 4], [30.1, 16.2, 4], [32.3, 51.6, 2], [54.1, 50.6, 2], [55.7, 50.7, 2], [57.1, 50.4, 2], [86.4, 33.4, 1], [88.2, 33.2, 1], [425.4, 601.9, 2]], "BEB_cross_section_Å²": {"10 eV": 0.0433, "12 eV": 0.21, "15 eV": 1.9, "20 eV": 6.23, "30 eV": 12.2, "50 eV": 17.1, "70 eV": 18.2, "100 eV": 17.7, "200 eV": 14.0, "500 eV": 8.19, "1000 eV": 4.95}, "its_peak": {"eV": 74, "Å²": 18.2}, "BEB_rate_coefficient_for_Maxwellian_electrons_m³_per_s": {"kT = 2 eV": {"value": 2.8e-16, "with_the_methods'_highest_and_lowest_ionisation_energies": [2.8e-16, 3.3e-16]}, "kT = 3 eV": {"value": 2.8e-15, "with_the_methods'_highest_and_lowest_ionisation_energies": [2.8e-15, 3e-15]}, "kT = 5 eV": {"value": 2.1e-14, "with_the_methods'_highest_and_lowest_ionisation_energies": [2.1e-14, 2.2e-14]}, "kT = 10 eV": {"value": 1.2e-13, "with_the_methods'_highest_and_lowest_ionisation_energies": [1.2e-13, 1.2e-13]}}, "on_G₀W₀'s_levels": {"G₀W₀_levels_[binding_eV,kinetic_eV,electrons,make-up]": [[9.4, 46.8, 1, "53% Cl 3p, 44% Mo 4d"], [10.9, 26.1, 2, "99% Cl 3p"], [11.0, 30.7, 2, "72% Cl 3p, 27% N 2p"], [11.3, 25.6, 3, "99% Cl 3p"], [11.7, 24.8, 1, "98% Cl 3p"], [11.7, 28.9, 2, "76% Cl 3p, 22% N 2p"], [11.9, 27.7, 1, "87% Cl 3p"], [12.3, 29.4, 1, "84% Cl 3p"], [12.7, 24.0, 3, "89% Cl 3p"], [12.7, 26.0, 1, "80% Cl 3p"], [12.9, 23.3, 1, "89% Cl 3p"], [13.2, 31.6, 1, "58% Cl 3p, 34% Mo 4d"], [13.7, 24.0, 2, "71% Cl 3p, 29% Mo 4d"], [14.0, 33.5, 2, "48% Cl 3p, 34% Mo 4d"], [14.1, 25.0, 2, "80% Cl 3p"], [14.4, 31.4, 2, "63% Cl 3p, 30% Mo 4d"], [15.5, 47.3, 2, "58% N 2p, 27% Mo 4d"], [18.3, 36.1, 2, "62% N 2p, 26% H 1s"], [24.5, 16.2, 4, "92% Cl 3s"], [25.2, 16.4, 4, "88% Cl 3s"], [27.6, 51.8, 2, "61% N 2s, 27% H 1s"], [48.6, 50.3, 3, "97% Mo 4p", "DFT's"], [49.5, 50.3, 3, "98% Mo 4p", "DFT's"], [76.3, 33.4, 2, "97% Mo 4s", "DFT's"], [393.9, 601.4, 2, "100% N 1s", "DFT's"]], "BEB_cross_section_Å²": {"10 eV": 0.0342, "12 eV": 0.553, "15 eV": 3.4, "20 eV": 8.69, "30 eV": 15.5, "50 eV": 20.7, "70 eV": 21.6, "100 eV": 20.7, "200 eV": 16.1, "500 eV": 9.32, "1000 eV": 5.61}, "its_peak": {"eV": 70, "Å²": 21.6}, "BEB_rate_coefficient_for_Maxwellian_electrons_m³_per_s": {"kT = 2 eV": 4.8e-16, "kT = 3 eV": 4.3e-15, "kT = 5 eV": 3e-14, "kT = 10 eV": 1.6e-13}, "agreement": "Its first level, at 9.41 eV, is 1% above ωB97M-V's vertical ionisation energy without its spin–orbit shift. Its peak is 19% above that on Hartree–Fock's levels, and its rate at kT = 3 eV is 55% above theirs."}, "in_ωB97M-V": {"dipole_moment_D": 2.51, "mean_polarisability_Å³": 17.8}, "atoms_in_ωB97X-D3(BJ)_Å": "Mo 0.000 0.000 0.000; Cl -1.671 1.104 -1.128; Cl -1.490 -1.098 1.252; Cl 1.048 1.927 0.430; Cl 1.737 -1.206 0.902; N 0.425 -0.803 -1.627; H -0.082 -0.596 -2.477; H 1.179 -1.471 -1.716", "notes_on_the_results": {"doubts": ["ωB97M-V is 0.37 eV from CCSD(T) for the vertical ionisation energy, so the main value is unsure.", "CCSD(T) is unsure, since its triples move it by 0.64 eV for the vertical ionisation energy."]}, "run_times": ["ωB97X-D3(BJ) relaxations of a neutral species, with its vibrations, and its single points in four functionals and with spin–orbit coupling, and its ions at that structure, its Hartree–Fock orbitals and its dipole in small fields, in PySCF (8 atoms): 1,386 s on 8 vCPUs (AMD EPYC).", "ωB97X-D3(BJ) single points of a neutral and its cation, with the neutral's Hartree–Fock orbitals and G0W0 levels, in PySCF (8 atoms): 298 s on 4 vCPUs (Intel Xeon)."]}